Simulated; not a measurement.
{"formula": "MgCu4Sb", "space_group": "F-43m", "property": "optical response and colour of a metal", "method": {"name": "r²SCAN", "program": "dft", "known_error": "In our tests on 21 metals, its reflectance near 633 nm missed the measured one by 4 percentage points in the median, but by 19 to 28 in copper, TiN and AuAl₂, and in an earlier test by 38 in VN."}, "notes": ["The spectrum is that of independent particles, without local fields or spin–orbit coupling. The free electrons' damping isn't calculated, but taken as 0.1 eV. The transitions between bands are smeared by 0.1 eV, and their lifetimes, which would smooth peaks and dips, are left out.", "A reflectance is a flat surface's at normal incidence, and the colour is that of its mirror reflection in daylight. They and ε are means over polarisations. The film is free-standing and has that mean ε, and the sunlight is AM1.5G. The sphere is far smaller than the wavelength, and a value for a range is a mean over photon energy. The dip is the lowest clear local minimum from 390 to 750 nm, and its place is only rough.", "r²SCAN puts the filled d bands of Cu too high, so any transitions from them begin too low, in a true metal by some tenths of an eV.", "The lowest plasmon is taken as the first energy at which ε₁ rises through zero with an ε₂ under 2, or under 5 if that zero is sharp. The strongest peak of energy loss can lie far higher. Over 8 eV ε₁ often grazes zero, so the plasmon can be many eV wide, and another zero could have counted. Its energy hasn't been tested against measurement."], "values": {"unscreened_plasma_energy_of_free_electrons_eV": 5.18, "lowest_plasmon_eV": 15.05, "interband_onset_eV": null, "reflectance_percent": {"450 nm": 63, "550 nm": 60, "633 nm": 68, "650 nm": 69}, "permittivity_at_633_nm": {"ε1": -13, "ε2": 23}, "dip_in_reflectance": {"wavelength_nm": 520, "reflectance_percent": 57}, "interband_ε2": {"0.5 eV": 18, "0.75 eV": 17, "1 eV": 47, "1.25 eV": 82, "1.5 eV": 36, "2 eV": 21, "3 eV": 14, "5 eV": 7.1}, "plasmonic_quality_−ε1/ε2_at_633_nm": 0.55, "colour_CIELAB": {"L*": 83, "a*": 6, "b*": 0, "C*": 6}, "sunlight_absorbed_by_an_opaque_piece_percent": 33, "daylight_through_a_10_nm_film_percent": 21, "absorption_of_a_small_sphere_in_water_um2_per_um3": {"400 to 700 nm": 13, "700 to 1350 nm": 2.7}, "mean_interband_ε2_from_800_to_2500_nm": 43}, "structure": {"cell": {"a": 7.053}, "sites": [["Mg", "4a", 0, 0, 0], ["Cu", "16e", 0.6257, 0.6257, 0.6257], ["Sb", "4c", 0.25, 0.25, 0.25]], "relaxed_in": "r²SCAN", "starting_structure": "a calculated one from the Alexandria database"}, "ground_state": {"method": "r²SCAN", "program": "dft", "energy_above_hull_meV_per_atom": 122, "magnetic_order": "none"}, "notes_on_the_results": {"notes": ["The mean ε₁ first rises through zero at 0.73 eV, but with an ε₂ of 23 that is too damped to count as a plasmon. The lowest zero that is sharp, or has little loss, is the plasmon at 15.05 eV.", "Up to 8 eV, the mean ε₂ of the transitions between bands has a local peak of 92 at 1.2 eV. It is already over 1 at 0.3 eV, the lowest energy that is looked at, so no onset is given. A clear window, in which it stays under 1 just above the plasmon, is looked for only where the plasmon lies under 5 eV.", "The absorption of a small sphere of it in water has no strong, clear peak between 0.5 and 5 eV, but rises to 76 μm² per μm³ by 5 eV. The sphere's plasmon needs ε₁ near −3.5 and a small ε₂."]}, "run_times": {"this_property": ["r²SCAN single point with independent-particle optics (6 atoms, 9×9×9 k-mesh, 79 bands, k·p interpolation between the k-points): 39 s on 4 vCPUs (Intel Xeon)."]}}